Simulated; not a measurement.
{"formula": "Rb7O2I3", "space_group": "Cmmm", "property": "refractive index and optical absorption", "method": {"name": "r²SCAN+rVV10 by independent particles, moved to HSE06's gap, without excitons, local fields, phonons or spin–orbit coupling", "program": "dft", "known_error": "In our tests on 54 crystals with direct gaps over 1.2 eV, it missed the refractive index measured below the gap by 3% on average, while Abbe numbers were about a quarter too high, and absorption near the edge was often only half the measured."}, "notes": ["If p, d or f levels of I form a band edge, spin–orbit coupling mixes them, which can brighten a weak or forbidden transition, though not one that parity forbids.", "The onsets share the error of HSE06's gap. In our tests on 150 semiconductors to which it gave 1 to 4 eV, HSE06 missed the measured gap by 0.3 eV on average, and was up to about 1 eV too narrow in ionic ones.", "The remaining notes are on the crystal's structure and ground state.", "The gap in r²SCAN+rVV10 is typically 20 to 30% too narrow, by our tests."], "caution": "Some of these results are doubtful; see the notes after them.", "values": {"refractive_index_at_long_wavelengths": 1.75, "electronic_permittivity": 3.06, "refractive_index_at_589_nm": 1.83, "refractive_index_at_589_nm_by_polarisation": {"along a": 1.81, "along b": 1.87, "along c": 1.8}, "birefringence_at_long_wavelengths": 0.044, "birefringence_at_589_nm": 0.067, "abbe_number": null, "onset_of_direct_absorption_at_1_per_μm_eV": 2.26, "onset_above_band_gap_eV": 0.34, "onset_of_direct_absorption_at_10_per_μm_eV": 4.63, "direct_absorption_at_589_nm_per_μm": 0.52, "efficiency_of_an_ideal_solar_cell_0.5_μm_thick_by_direct_absorption_percent": 14.6}, "structure": {"cell": {"a": 5.58, "b": 27.8, "c": 5.444}, "sites": [["Rb", "2a", 0, 0, 0], ["Rb", "4i", 0, 0.1949, 0], ["Rb", "4i", 0, 0.4024, 0], ["Rb", "4j", 0, 0.0981, 0.5], ["O", "4i", 0, 0.1005, 0], ["I", "2c", 0.5, 0, 0.5], ["I", "4j", 0, 0.3103, 0.5]], "relaxed_in": "r²SCAN+rVV10", "starting_structure": "a calculated one from the Alexandria database"}, "ground_state": {"method": "r²SCAN+rVV10", "program": "dft", "energy_above_hull_meV_per_atom": 9, "magnetic_order": "none"}, "notes_on_the_results": {"notes": ["Every transition is moved up by 0.78 eV, which makes the least direct gap 1.93 eV, as in HSE06. That is also its band gap, to within 0.02 eV.", "The transition across r²SCAN+rVV10's least direct gap, at Γ, is weak: its Kane energy 2|p|²/m is 0.11 eV, as a mean over polarisations (0.00 along a, 0.00 along b and 0.33 along c). That is summed over the 2 transitions within about 0.03 eV of the lowest. No transition at that point up to 3.0 eV higher has a mean Kane energy of 1 eV.", "Direct absorption that is under 1 per μm, but can still matter in a thick piece, begins at the least direct gap of 1.93 eV.", "The polarisations' onsets lie close together: their spread, from where one reaches 1 per μm to where all do, is 0.07 eV.", "Up to 9 eV, the mean ε₂, smoothed by 0.1 eV, has peaks of 0.87 at 4.8 eV, 4.6 at 7.5 eV and 4.5 at 8.1 eV.", "Light of 589 nm lies above the direct gap, so the index there is the real part of a complex one, which we haven't tested and which can change fast with the wavelength. The mean index rises by 0.0127 from 656 to 486 nm, for an Abbe number of 65.5, which doesn't count, since the crystal absorbs at or near those wavelengths.", "Sunlight (AM1.5G) offers 16.5 mA/cm² above the band gap of 1.92 eV, of which a film 500 nm thick on a mirror, with no reflection at its front, absorbs 9.9. With only the radiative loss of a perfect absorber with that gap, a film's efficiency would be 14.6%.", "The remaining notes are on the crystal's structure and ground state.", "The crystal's strongest bonds, judged by their lengths, formed layers before its relaxation, and now form a three-dimensional network."]}, "run_times": {"this_property": ["HSE06 single point with band energies (12 atoms, 45 k-points, bands at 4 k-points): 37 s on 32 vCPUs (Intel Xeon).", "r²SCAN+rVV10 single point with independent-particle optics (12 atoms, 48 k-points, 24-point k-mesh for the optics, 135 bands, k·p interpolation between the k-points): 1.8 min on 4 vCPUs (Intel Xeon).", "r²SCAN+rVV10 single point with independent-particle optics (12 atoms, 48 k-points, 1 k-point for the optics, 21 empty bands): 40 s on 4 vCPUs (Intel Xeon).", "Together these used 30 vCPU-minutes."]}}